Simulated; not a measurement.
{"property": "adsorption energy", "adsorbate": "O", "adsorbate_name": "oxygen atom", "adsorbate_formula": "O", "surface": "Ir(111), with a quarter layer of O in fcc hollows (2×2)", "series": ["Adsorption of single atoms on Ir(111), with a quarter layer of O in fcc hollows (2×2), changing the element", "Adsorption of OHx on Ir(111), with a quarter layer of O in fcc hollows (2×2), changing the number of H", "Adsorption of O on metals with adsorbed O, changing the metal, with its usual cover of O"], "definition": "The energy of the slab with one adsorbate, less those of the relaxed clean slab and the free adsorbate, so that a negative one means binding. It has no zero-point, thermal or spin–orbit term.", "method": "Plane-wave PAW DFT, with a dipole correction and Gaussian smearing of 0.2 eV, extrapolated to none. r²SCAN+rVV10 relaxed the slabs at a cutoff of 570 eV with a shifted 2×2 mesh, and their energies are single points with a shifted 3×3 mesh. rev-vdW-DF2, vdW-DF2 and RPBE each relaxed the lowest structure and its references again, with no search of its own (so a looser form may be lower in it) and with the slab scaled to its own lattice, at 510 eV (570 for vdW-DF2). The free adsorbate is in a box, at Γ with 0.01 eV of smearing. The DFT code's cutoffs are the middle of a smooth edge, and its single points have its search for lower electronic states. The slab's runs have no spin, and that with the adsorbate was tested for a magnetic state.", "slab": "The slab was cut from the bulk crystal, with 4 atomic layers. The lowest 2 are held at the bulk's places. Its cell has 64 Ir and 4 O, and one adsorbate on one side, which is 0.98 per nm².", "search": "The learned potential PET-MAD with D3 and another learned potential proposed poses from 128 starts and 8 further moves. DFT took a few steps in 8 trials, and went on to relax 3. The search didn't look for reactions with the surface or for sites beneath it, which may lie lower. Starts were put in contact, so a barrier may lie between the gas and a structure here.", "known_errors": "This sort of face wasn't checked against measurements. On others r²SCAN+rVV10 mostly bound small adsorbates too strongly, with mean errors of 23% for atoms, radicals and CO on bare metals, 31% for other molecules there and 41% on bare conducting compounds. Against the RPA on its own structures, on Cu, Ru, Mo and TiN, r²SCAN+rVV10 bound molecules more strongly by 0.42 eV on average (44%, in 38 cases), and atoms and radicals by 0.45 eV (12%, in 17). rev-vdW-DF2 did so by 21% and 13%. In 70 random cases, two searches that were at least as thorough as this one differed by over 0.05 eV in five (by up to 1.2 eV, or about 50%), and in a sixth only one of them found a minimum with the molecule whole. So a lower structure is missed in a few per cent or more. In 25 cases, 1.3 to 2 times the area moved the energy by 0.02 eV on average (1%), and 0.19 at most. On ten metallic faces two more held layers moved CO's and O's energies by 0.06 eV on average (2%), and by 0.13 at most. ", "adsorption_energy_eV": {"r²SCAN+rVV10": -4.51, "rev-vdW-DF2": -4.69, "vdW-DF2": -4.09, "RPBE": -4.06}, "agreement": "The 4 functionals agree on the sign. They span 0.63 eV, or 14% of r²SCAN+rVV10's value.", "the_same_from_half_of_O2_eV": {"r²SCAN+rVV10": -1.68, "rev-vdW-DF2": -1.61, "vdW-DF2": -1.39, "RPBE": -1.16}, "in_r²SCAN+rVV10": {"geometry": {"about": "A bond here is a distance within 0.4 Å of the sum of two covalent radii, or 0.3 Å with H.", "binding": "It is bonded to 3 Ir of the surface, in a hollow with no atom of the next layer beneath it.", "bonds_to_the_surface": {"adsorbate O to surface Ir": {"ang": [2.01], "bond_index_ICOBI": [0.47]}, "adsorbate O to surface Ir (which had 1 O among its neighbours)": {"ang": [2.04, 2.04], "bond_index_ICOBI": [0.42, 0.42]}}, "height_of_its_lowest_O_over_the_outermost_O_ang": 0.11, "largest_move_in_the_slab_but_for_H_ang": {"Ir": 0.09}, "shortest_distance_to_its_periodic_images_ang": 10.84}, "parts_of_the_energy_eV": {"straining_the_slab": 0.18, "joining_the_two_in_those_shapes": -4.69}, "rVV10's_term_within_the_whole_eV": -0.13, "bader_charges_e": {"net_on_the_adsorbate's_atoms": -0.78, "at_its_closest_bonds_before_and_after": {"surface Ir": [-0.06, 0.2], "surface Ir (which had 1 O among its neighbours)": [0.23, 0.47]}}, "work_function_clean_and_covered_eV": [5.76, 5.87], "d_band_centre_of_the_clean_site_from_the_fermi_level_eV": {"Ir": -2.27}, "moments_muB": {"free_adsorbate": 2.0, "clean_slab": 0.0, "slab_with_the_adsorbate": 0.0, "of_which_on_the_adsorbate_by_hirshfeld": 0.0}, "vibrations": {"about": "Harmonic and unscaled. The slab is fixed. Modes against the surface are rough, and those under 100 cm⁻¹ aren't listed.", "adsorbed_per_cm": [533, 401, 360], "change_of_zero_point_energy_on_adsorption_eV": 0.08}, "other_relaxed_structures": [{"binding": "It is bonded to 3 Ir of the surface, in a hollow with no atom of the next layer beneath it. Within the slab 2 Ir–O bonds opened and 2 Ir–O bonds formed.", "closest_bonds": ["adsorbate O to surface Ir (which had 1 O among its neighbours), 2.01 Å", "adsorbate O to surface Ir (which had 1 O among its neighbours), 2.02 Å"], "energy_from_the_same_zero_eV": -4.51}], "structure": {"about": "In Å, from the slab's nearest atom, with z along the outward normal.", "cell_ang": [[10.844, 0.0, 0.0], [-5.422, 9.391, 0.0], [0.0, 0.0, 25.0]], "adsorbate": ["O 0.00 1.51 1.33"], "nearest_atoms_of_the_slab": ["Ir 0.00 0.00 0.00", "Ir 1.33 2.41 0.06", "Ir -1.33 2.42 0.06", "O -2.78 1.54 1.21", "O 2.78 1.54 1.21", "Ir -2.75 -0.09 0.01", "Ir 2.74 -0.08 0.01", "Ir 0.00 4.71 -0.01", "Ir 0.00 3.12 -2.21", "Ir 1.35 0.77 -2.25", "Ir -1.35 0.77 -2.25"]}}, "as_the_other_functionals_relaxed_it": {"rev-vdW-DF2": {"lattice_longer_by_percent": 0.6, "bond_from_its_O_to_Ir_ang": 2.02}, "vdW-DF2": {"lattice_longer_by_percent": 4.0, "bond_from_its_O_to_Ir_ang": 2.06}, "RPBE": {"lattice_longer_by_percent": 1.4, "bond_from_its_O_to_Ir_ang": 2.04}}, "orbital_levels_from_the_vacuum_eV": {"about": "An empty level within 1.2 eV of the vacuum is left out.", "r²SCAN+rVV10": {"free_adsorbate": {"highest_filled": -7.89, "lowest_empty": -5.43}}}, "runs_below": "They are those on the slab with its adsorbate, and any that ran out of memory. The references' had like inputs, and are left out with their warnings. The first steps were stopped after six on purpose, which the DFT code can call a failure.", "run_times": ["relaxations with a learned potential, and not DFT (69 atoms): 7 s on one shared H100.", "search for poses with the learned potential PET-MAD-S 1.6.0 and D3 (69 atoms): 397 s on 16 vCPUs (AMD EPYC).", "r²SCAN+rVV10 first steps from several poses in the DFT code, 2 runs (69 atoms): 526 to 780 s each on 8 vCPUs (AMD EPYC).", "r²SCAN+rVV10 relaxation (69 atoms): 266 s on 8 vCPUs (AMD EPYC).", "r²SCAN+rVV10 forces at displaced structures, for vibrations, in the DFT code (69 atoms): 530 s on 8 vCPUs (AMD EPYC).", "r²SCAN+rVV10 single point (69 atoms): 1,305 s on 16 vCPUs (AMD EPYC).", "r²SCAN+rVV10 single point (69 atoms): 415 s on 8 vCPUs (AMD EPYC).", "rev-vdW-DF2 relaxation (69 atoms): 124 s on 8 vCPUs (AMD EPYC).", "rev-vdW-DF2 single point (69 atoms): 110 s on 8 vCPUs (AMD EPYC).", "vdW-DF2 relaxation (69 atoms): 168 s on 8 vCPUs (AMD EPYC).", "vdW-DF2 single point (69 atoms): 145 s on 8 vCPUs (Intel Xeon).", "RPBE relaxation (69 atoms): 138 s on 8 vCPUs (AMD EPYC).", "RPBE single point (69 atoms): 107 s on 8 vCPUs (AMD EPYC)."]}